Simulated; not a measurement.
{"formula": "AgCrO3F", "space_group": "C2/m", "property": "spin–orbit splittings at the band edges", "method": {"name": "r²SCAN with spin–orbit coupling", "program": "dft", "known_error": "In our tests on 11 semiconductors with no atom heavier than tellurium, r²SCAN's split-off energies were typically 5% under the measured ones (in Carrier and Wei, arXiv:cond-mat/0403409), while its gaps are usually too narrow, and its spin splittings have had only one test against measurement (Sakano et al., arXiv:1205.3005)."}, "notes": ["The bands, and so the gap, were made self-consistent with spin–orbit coupling, with no atom moved.", "The crystal has an inversion, which with time reversal keeps every level twofold, so no band's spins are split.", "Coordinates of k are in the reciprocal axes of the conventional cell.", "The remaining notes are on the crystal's structure and ground state.", "The gap in r²SCAN is typically 20 to 30% too narrow, by our tests."], "caution": "The crystal's structure or ground state is in some doubt; see the notes after the results.", "values": {"r²SCAN_gap_without_the_coupling_eV": 1.66, "r²SCAN_gap_with_the_coupling_eV": 1.63, "valence_top_at": "near k = (0.83, 0, 0.17)", "conduction_bottom_at": "zone-boundary point k = (0, 0, 0.5)", "valence_spin_splitting_meV": 0, "valence_spin_splitting_coefficient_α_eV_Å": 0, "conduction_spin_splitting_meV": 0, "conduction_spin_splitting_coefficient_α_eV_Å": 0}, "structure": {"cell": {"a": 9.501, "b": 7.634, "c": 4.923, "beta": 98.61}, "sites": [["Ag", "4g", 0, 0.2331, 0], ["Cr", "4i", 0.2873, 0, 0.39], ["O", "4i", 0.1197, 0, 0.2633], ["O", "8j", 0.1378, 0.3269, 0.7064], ["F", "4i", 0.3155, 0, 0.7504]], "relaxed_in": "r²SCAN", "starting_structure": "a calculated one from the Open Quantum Materials Database"}, "ground_state": {"method": "r²SCAN", "program": "dft", "energy_above_hull_meV_per_atom": 18, "magnetic_order": "none"}, "notes_on_the_results": {"notes": ["Without the coupling, the conduction edge at the zone-boundary point k = (0, 0, 0.5) has three levels within 279 meV. With it, the second pair of levels there lies 206 meV higher than the first, and the third 279 meV higher. The closest fit to one threefold level has a split-off energy of 7.0 meV. That doesn't count as a value, since unrelated levels can fit so small an energy by chance.", "Without the coupling, the valence edge isn't a threefold level that lies clear of the other bands, so it gets no split-off energy.", "The remaining notes are on the crystal's structure and ground state.", "The crystal's relaxation moved far from the starting structure."]}, "run_times": {"this_property": ["r²SCAN+SOC single point with band energies (12 atoms, 54 k-points, with a search for the band edges over many further k-points): 13 s on 16 vCPUs (AMD EPYC)."]}}